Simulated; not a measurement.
{"formula": "SrCuAs", "space_group": "P6_3/mmc", "property": "vacancy", "of": {"defect": "Sr vacancy", "charge": 0}, "method": {"name": "r²SCAN supercell, relaxed in a fixed cell", "program": "dft", "known_error": "In 25 pure metals the vacancy's energy was 0.3 eV from the measured one on average and up to 1.1 eV off, and five vacancies other than O's in compounds with a gap were 0.2 to 1.1 eV too low; no alloy or metallic compound was checked, and of magnetic compounds only two oxides, whose O vacancies were 0.3 and 0.9 eV too high."}, "notes": ["Only the neutral defect was calculated, though in a crystal with a gap a charged one may cost less."], "caution": "The crystal's structure or ground state is in some doubt; see the notes after the results.", "values": {"formation_energy_with_its_atom_put_in_its_element_eV": null, "element_as": null, "change_of_net_moment_muB": null}, "structure": {"cell": {"a": 4.248, "c": 8.566}, "sites": [["Sr", "2a", 0, 0, 0], ["Cu", "2c", "1/3", "2/3", 0.25], ["As", "2d", "1/3", "2/3", 0.75]], "relaxed_in": "r²SCAN", "starting_structure": "a calculated one from the Materials Project"}, "ground_state": {"method": "r²SCAN", "program": "dft", "energy_above_hull_meV_per_atom": 0, "magnetic_order": "none"}, "notes_on_the_results": {"notes": ["Its energy isn't settled. The electrons or holes that it frees crowd the bands of so small a supercell, which can make its energy far too high. In a supercell of 60 atoms that repeats every 11.2 Å, the calculation gave 2.64 eV for the vacancy, against fcc Sr (space group Fm-3m, ferromagnetic in r²SCAN, unlike the real metal; the moments lower that metal by about 8 meV per Sr atom). That is after 0.81 eV was taken off, by an estimate, for electrons or holes that crowd the bands. A lone vacancy's energy in this crystal may be very different, so nothing here counts as a value. A learned potential (PET-OMat) gave DFT its first guess. Two further starting structures for DFT had a new bond between two of the vacancy's anions. Those gave no clearly lower form.", "The remaining notes are on the crystal's structure and ground state.", "In r²SCAN, a gap as narrow as this crystal's is often half the real one, or less."]}, "run_times": {"this_property": ["The learned potential PET-OMat, relaxations of a supercell with a vacancy (59 atoms, 1 defect position): 31 s on 16 vCPUs (AMD EPYC).", "r²SCAN relaxation in a fixed cell, 4 runs (8 k-points): from 21 s (59 atoms, 4 steps) to 94 s (59 atoms, 10 steps) on 16 vCPUs (AMD EPYC), summing to 3.5 min.", "r²SCAN single point, 8 runs (59 atoms): from 22 s (8 k-points) to 79 s (8 k-points, spin-polarised) on 16 vCPUs (AMD EPYC), summing to 7.8 min.", "r²SCAN single point, 2 runs (6 atoms): 12 s (80 k-points) and 21 s (360 k-points) on 4 vCPUs (AMD EPYC).", "Together these used 3.2 vCPU-hours.", "Its runs, timed or not, include those on the perfect crystal, but not any shared ones behind its element's energy."]}}